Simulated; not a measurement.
{"formula": "LiTl2VO4", "space_group": "Cmc2_1", "property": "spin–orbit splittings at the band edges", "method": {"name": "r²SCAN with spin–orbit coupling", "program": "dft", "known_error": "In our tests on 11 semiconductors with no atom heavier than tellurium, r²SCAN's split-off energies were typically 5% under the measured ones (in Carrier and Wei, arXiv:cond-mat/0403409), while its gaps are usually too narrow, and its spin splittings have had only one test against measurement (Sakano et al., arXiv:1205.3005)."}, "notes": ["The bands, and so the gap, were made self-consistent with spin–orbit coupling, with no atom moved.", "Coordinates of k are in the reciprocal axes of the conventional cell.", "The remaining notes are on the crystal's structure and ground state.", "In a chromate or an alkali metal's vanadate, the gap in r²SCAN can be too wide, as four were by 15 to 23% in our tests.", "With spin–orbit coupling a gap in r²SCAN is usually too narrow, so it needn't be nearer the real one than the gap without."], "structure": {"cell": {"a": 5.831, "b": 11.314, "c": 8.041}, "sites": [["Li", "4a", 0, 0.2177, 0], ["Tl", "4a", 0, 0.0524, 0.4633], ["Tl", "4a", 0, 0.3904, 0.3081], ["V", "4a", 0, 0.3163, 0.7074], ["O", "4a", 0, 0.1685, 0.7539], ["O", "4a", 0, 0.3836, 0.8992], ["O", "8b", 0.2368, 0.3543, 0.5929]], "relaxed_in": "r²SCAN", "starting_structure": "a calculated one from the Open Quantum Materials Database"}, "values": {"r²SCAN_gap_without_the_coupling_eV": 3.52, "r²SCAN_gap_with_the_coupling_eV": 3.36, "valence_top_at": "near k = (0.5, 0.33, 0)", "conduction_bottom_at": "near k = (0.01, 0.7, 0)", "valence_spin_splitting_meV": 3, "conduction_spin_splitting_meV": 37}, "ground_state": {"method": "r²SCAN", "program": "dft", "energy_above_hull_meV_per_atom": 44, "magnetic_order": "none"}, "notes_on_the_results": {"notes": ["Without the coupling, the valence edge at the zone-boundary point k = (0.5, 0.5, 0) has three levels within 270 meV. With it, the second pair of levels there lies 178 meV lower than the first, and the third 270 meV lower. The closest fit to one threefold level has a split-off energy of 21 meV. That doesn't count as a value, since unrelated levels can fit so small an energy by chance.", "Without the coupling, the conduction edge at Γ has three levels within 474 meV. With it, the second pair of levels there lies 463 meV higher than the first, and the third 573 meV higher. The closest fit to one threefold level has a split-off energy of 247 meV. That doesn't count as a value, since levels so far apart may be unrelated, and fit by chance.", "Spins at the valence edge: the band's two branches lie 2.7 meV apart. The edge lies 0.093 Å⁻¹ from the zone-boundary point k = (0.5, 0.5, 0), where time reversal makes them meet, and 1.4 meV higher than the band there. Near that point they part by 2αk, with α of 0.08 eV Å roughly along [1 0 0] and next to nothing across it. But the edge lies in a direction in which they part far less, so it has been moved by something else, and no linear coefficient describes it.", "Spins at the conduction edge: the band's two branches lie 37 meV apart. The edge lies 0.165 Å⁻¹ from the zone-boundary point k = (0, 1, 0), where time reversal makes them meet, and 85 meV lower than the band there. That is more than the splitting, so the edge has been moved by something else, and no linear coefficient describes it. Close to that point the band's branches part by 2αk, with α of 0.11 eV Å along [1 0 0], 0.06 along [0 1 0], and next to nothing at right angles to both, which doesn't count as the edge's."]}, "run_times": {"this_property": ["r²SCAN+SOC single point with band energies (16 atoms, 45 k-points, with a search for the band edges over many further k-points): 39 s on 16 vCPUs (Intel Xeon)."]}}